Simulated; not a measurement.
{"formula": "CrAlGe", "space_group": "F222", "property": "magnetic ground state among collinear orders", "method": {"name": "r²SCAN", "program": "dft", "known_error": "On metals of V to Ni other than oxides and halides in our tests, it told rightly whether a magnet has a net moment or is an antiferromagnet in 82 of 96, made strong magnets' net moments 14% too large on average, and gave moments to 13 of 22 that have no magnetic order. Its competing phases and elements may have used any of our builds. Put on one zero, their energies agreed within 0.13 meV per atom in nine of ten, but about one magnetic run in fifty ended in another state."}, "notes": ["The moments are spins alone, and a site's is that within a sphere whose radius is about 0.4 of its atom's shortest bond.", "A label such as Cr1 counts that element's sites, in the structure's order.", "The polarisation is averaged over about 0.1 eV.", "Moments that are too large can reverse the polarisation's sign, as they do in iron.", "r²SCAN puts the magnetic metals Cr, Fe and Co too low in energy beside many of their compounds, so one that has been made can seem unstable, most of all where that element is among its competing phases.", "In our tests r²SCAN made most magnetic metals' net moments too large, a few by over half. A weak moment can be several times too large, and even a large one may not be real.", "r²SCAN's large moments on Cr made several metals' volumes over 5% too large in our tests."], "caution": "Some of these results are doubtful; see the notes after them.", "values": {"magnetic_order": "ferrimagnetic", "kind_of_order_is_decided_in_this_method": true, "net_moment_μB_per_formula_unit": 0.53, "magnetisation_T": 0.14, "site_moments_μB": {"Cr1": 2.75, "Cr2": -1.76}, "spin_polarisation_at_fermi_level_percent": 34, "list_of_orders": [{"order": "the ground state's order (spins opposed in all of the Cr1–Cr2 pairs at 3.25 Å, none of the Cr1–Cr1 pairs at 4.81 Å and none at 4.97 Å)", "energy_meV_per_magnetic_atom": -116}, {"order": "spins opposed in half of the Cr1–Cr2 pairs at 3.25 Å, all of the Cr1–Cr1 pairs at 4.81 Å and none at 4.97 Å", "energy_meV_per_magnetic_atom": -80}, {"order": "spins opposed in 1/4 of the Cr1–Cr2 pairs at 3.25 Å, half of the Cr1–Cr1 pairs at 4.81 Å and half at 4.97 Å", "energy_meV_per_magnetic_atom": -78}, {"order": "parallel spins (1.3 μB on Cr)", "energy_meV_per_magnetic_atom": 0}]}, "measured": ["Measured on CrAlGe (TiSi2 type, Fddd): saturation moment per atom 0.137 μB (5 K, spontaneous moment).", "Measured on CrAlGe (TiSi2 type, orthorhombic, Fddd): saturation moment per atom 0.138 μB (5 K, Arrott plot)."], "structure": {"cell": {"a": 4.775, "b": 8.345, "c": 8.722}, "sites": [["Cr", "4a", 0, 0, 0], ["Cr", "4c", 0.25, 0.25, 0.25], ["Al", "8f", 0, 0.3317, 0], ["Ge", "8i", 0.25, 0.5845, 0.25]], "relaxed_in": "r²SCAN", "starting_structure": "a calculated one from the Materials Project"}, "ground_state": {"method": "r²SCAN", "program": "dft", "energy_above_hull_meV_per_atom": 152}, "notes_on_the_results": {"notes": ["By their coarse meshes of k-points, the list's energies can be several meV off.", "Another structure of this formula, one built by analogy with a form of MnAlGe, in space group P4/nmm, lies 95 meV per atom below the crystal.", "Spins are opposed in all of the Cr1–Cr2 pairs at 3.25 Å and in all at 4.68 Å.", "This is the lowest state found from 23 collinear starts. The list's distances and energies, per Cr, are from rougher runs with fewer k-points, on one structure close to the final one. With the two compared states relaxed and with the full k-points, this state lies 58 meV per Cr below parallel spins. The list leaves out further states, from −43 up."]}}